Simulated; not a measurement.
{"formula": "Ti3Zn7", "space_group": "C2/m", "property": "magnetic moments under pressure", "method": {"name": "r²SCAN, from cells of slightly less and more volume with the shape and atoms relaxed, at 0 K", "program": "dft", "known_error": "In our tests of r²SCAN on three strongly magnetic metals, the net moment's fall with pressure was within 12% of the measured one in two of them, but three times too small in YFe₂, and in 29 crystals whose d ln m/d ln V was 1 or more, another meta-GGA found no magnetic order in half, and typically differed by a factor of two in the rest."}, "caution": "The crystal's structure or ground state is in some doubt; see the notes after the results.", "structure": {"cell": {"a": 13.98, "b": 4.025, "c": 5.486, "beta": 107.71}, "sites": [["Ti", "2a", 0, 0, 0], ["Ti", "4i", 0.2038, 0, 0.6148], ["Zn", "2c", 0, 0, 0.5], ["Zn", "4i", 0.1981, 0, 0.1052], ["Zn", "4i", 0.393, 0, 0.1693], ["Zn", "4i", 0.4077, 0, 0.6786]], "relaxed_in": "r²SCAN", "starting_structure": "a calculated one from the Alexandria database"}, "values": {"log_moment_slope_with_log_volume": 7.91, "hydrostatic_bulk_modulus_GPa": 108}, "ground_state": {"method": "r²SCAN", "program": "dft", "energy_above_hull_meV_per_atom": 70, "magnetic_order": "ferrimagnetic", "kind_of_order_is_decided_in_this_method": false}, "notes_on_the_results": {"notes": ["With 2% less and more volume (steps of 0.02 in ln V), and the shape and atoms relaxed, in the same magnetic order, the pressure changes by +2.27 and −2.05 GPa, which is a bulk modulus of 108 GPa. Each 1% of volume changes a by 0.30%, b by 0.25% and c by 0.37%, and the angles too.", "The integral of the spin density's size, which is 0.16 μB per atom, changes by −15.72% when squeezed and by +15.90% when stretched, so d ln m/d ln V is 7.91. The net moment changes by −0.023 and +0.025 μB per formula unit.", "The remaining notes are on the crystal's structure and ground state.", "The magnetic order is undecided, since the lowest states are too close to rank with confidence. DFT often gives a metal weak moments that the real one lacks, so this one's may not be real."]}, "run_times": {"this_property": ["r²SCAN relaxation in a fixed cell, 9 runs (10 atoms, 648 k-points, spin-polarised): from 30 s (2 steps) to 1.8 min (4 steps) on 16 vCPUs, summing to 9.5 min."]}}